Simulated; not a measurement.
{"formula": "FePt2Zn", "space_group": "I4/mmm", "property": "plasma frequency and Fermi velocity", "method": {"name": "r²SCAN", "program": "The DFT code and BoltzTraP2 26.3.1", "known_error": "In our tests on 28 metals, its plasma frequencies missed the measured ones by 13% in the median and were mostly too high, most of all in the magnets Fe and FeSn, at 1.7 and 2.6 times the measured."}, "notes": ["BoltzTraP2 interpolated the bands from 301 irreducible k-points. The sums over the Fermi surface are at 300 K, without spin–orbit coupling. The plasma frequency is Drude's, unscreened. All electrons are taken to have one mean free path λ, which isn't calculated. Correlations that make electrons heavier are left out.", "These are the figures of the magnetic order that is given, and can change much with that order.", "The remaining notes are on the crystal's structure and ground state.", "r²SCAN can give a metal moments that are too large, or that the real one lacks, and can choose the wrong order."], "structure": {"cell": {"a": 3.971, "c": 7.155}, "sites": [["Fe", "2a", 0, 0, 0], ["Pt", "4d", 0, 0.5, 0.25], ["Zn", "2b", 0, 0, 0.5]], "relaxed_in": "r²SCAN", "starting_structure": "a calculated one from the Alexandria database"}, "values": {"plasma_frequency_eV": 5.69, "rms_fermi_velocity_1e5_m_per_s": 9.26, "resistivity_times_mean_free_path_1e-16_ohm_m2": 16.5, "lowest_plasma_frequency_eV": 5.16, "highest_plasma_frequency_eV": 6.62, "resistivity_times_mean_free_path_along_best_axis_1e-16_ohm_m2": 12.4, "resistivity_times_mean_free_path_along_worst_axis_1e-16_ohm_m2": 19.9, "spin_polarisation_of_current_percent": 83}, "ground_state": {"method": "r²SCAN", "program": "dft", "energy_above_hull_meV_per_atom": 0, "magnetic_order": "ferromagnetic"}, "notes_on_the_results": {"notes": ["The plasma frequency is 5.16 eV in the ab plane and 6.62 along c, with a root mean square of 5.69.", "The resistivity times λ is 19.9 × 10⁻¹⁶ Ω m² in the ab plane and 12.4 along c, with a harmonic mean of 16.5.", "The mean plasma frequency is 5.44 eV for the majority spin and 1.65 eV for the minority spin, which add in squares. In these sums the two spins have 0.10 and 0.11 states per eV and atom, with root-mean-square velocities of 12.9 and 3.71 × 10⁵ m/s. With one relaxation time, the current's spin polarisation is 83%, in favour of the majority spin.", "The remaining notes are on the crystal's structure and ground state.", "Spin–orbit coupling takes the ground state's density of states at the Fermi level from 0.21 to 0.25 per eV per atom."]}, "run_times": {"this_property": ["r²SCAN single point with band energies, 3 runs (4 atoms, 3,888 k-points, spin-polarised): from 15 s (bands at 163 k-points) to 20 s (bands at 320 k-points) on 16 vCPUs (Intel Xeon), summing to 52 s.", "BoltzTraP2, band interpolation and Boltzmann transport, 2 runs (4 atoms, 10 bands): 25 s (301 irreducible k-points) and 27 s (163 irreducible k-points) on 4 vCPUs (AMD EPYC).", "Together these used 17 vCPU-minutes."]}}